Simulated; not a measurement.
{"series": "CH3C(C)O* → CH3CC* + O* on MnP-type RhSi(011)", "what_changes": "the layer that covers the face", "about": "These values are gathered from the members' own records, and the series may have further members that aren't given here. A pair of members is compared in the methods that have both. The methods disagree on it if two put it in opposite orders, each by more than any stated margin, and it's otherwise too close to tell if one is within that margin. Signs are counted likewise. A percentage is null where the mean size is within the margin. Agreement between methods doesn't show that they're right.", "quantities": [{"quantity": "the top above the reactants, in eV", "methods_and_checks": ["Plane-wave PAW DFT. rev-vdW-DF2 made the structures and vibrations, from starts that learned potentials proposed, and r²SCAN+rVV10, optB88-vdW and RPBE are single points on those structures. optB88-vdW is close kin to rev-vdW-DF2, so their agreement shows little. RPBE has no dispersion, so it binds large fragments too weakly, to the slab and to each other. A star marks what is adsorbed. Energies are electronic, with no zero-point energy unless they say so. PET-MAD ran with D3 dispersion. A covered cell keeps its whole layer, and no barrier to getting through that is counted. Against 15 barriers of small molecules on Ru, Rh, Ir and NiAl, derived from measurements (three are those of functionals that match molecular beams, one of them RPBE), the mean absolute error was 0.41 eV (46% of the mean size) in rev-vdW-DF2, 0.50 (55%) in r²SCAN+rVV10, 0.35 (39%) in optB88-vdW and 0.16 (18%) in RPBE. On average rev-vdW-DF2 put the 7 from the gas 0.56 eV (77%) too low, the 5 splittings on the surface 0.29 eV (31%) too low and the 3 recombinations 0.28 eV (22%) too high. In rev-vdW-DF2, 29 differences between them of over 0.2 eV (0.87 on average) were 58% off, and 86% had the right sign. So rev-vdW-DF2 missed our pass mark (0.2 eV and 25%, with differences under 50% off and 85% right in sign). RPBE met it. Trends between faces are barely tested. No measured case had a halogen, a precursor or a large ligand, or was on Mo or a silicide. That check is of clean faces. Among spectators only two values were checked, water's binding among O on Ru and CO's barrier to burning among O on Rh (with 0.44 of a layer, against the measured 0.5), and the mean absolute error was 0.18 eV (20% of the mean size) in rev-vdW-DF2, 0.33 (37%) in r²SCAN+rVV10, 0.18 (21%) in optB88-vdW and 0.27 (30%) in RPBE. These are too few for a pass."], "members": [{"member": "none", "rev-vdW-DF2": 1.56, "r²SCAN+rVV10": 1.67, "optB88-vdW": 1.42, "RPBE": 1.46}, {"member": "Si*, 24 in the cell, or 15.2 a nm²", "note": "Its own record lists doubts.", "rev-vdW-DF2": 1.23, "r²SCAN+rVV10": 1.14, "optB88-vdW": 1.12, "RPBE": 1.63}], "agreement": {"margin": 0.05, "all methods but RPBE": {"on_each_member's_sign": {"agree": 2, "disagree": 0}, "on_each_pair's_order": {"agree": 1, "disagree": 0}}, "all methods": {"on_each_member's_sign": {"agree": 2, "disagree": 0}, "on_each_pair's_order": {"agree": 0, "disagree": 1}}, "r²SCAN+rVV10 against rev-vdW-DF2": {"on_each_member's_sign": {"agree": 2, "disagree": 0}, "on_each_pair's_order": {"agree": 1, "disagree": 0}, "mean_difference": 0.01, "mean_absolute_difference_as_percent_of_the_mean_size": 7.2, "mean_absolute_difference_in_changes_between_members_as_percent_of_their_mean_size": 60.6}, "optB88-vdW against rev-vdW-DF2": {"on_each_member's_sign": {"agree": 2, "disagree": 0}, "on_each_pair's_order": {"agree": 1, "disagree": 0}, "mean_difference": -0.125, "mean_absolute_difference_as_percent_of_the_mean_size": 9.0, "mean_absolute_difference_in_changes_between_members_as_percent_of_their_mean_size": 9.1}, "RPBE against rev-vdW-DF2": {"on_each_member's_sign": {"agree": 2, "disagree": 0}, "on_each_pair's_order": {"agree": 0, "disagree": 1}, "mean_difference": 0.15, "mean_absolute_difference_as_percent_of_the_mean_size": 17.9, "mean_absolute_difference_in_changes_between_members_as_percent_of_their_mean_size": 151.5}}}]}